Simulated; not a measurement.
{"formula": "Ge2AsTe3", "space_group": "Immm", "property": "Bader charges", "method": {"name": "r²SCAN+rVV10, with Bader's analysis of the density", "program": "our DFT code", "known_error": "In our tests on over 100 crystals, our DFT code's and VASP's mean charges of an element differed by 0.01 e in the median, and by about 0.3 e at most, in perchlorates, where our DFT code's match a calculation with all the electrons."}, "notes": ["A Bader charge is not an oxidation state: in a salt it's usually smaller, and in an alloy it also counts how the atoms share the space.", "Our own script averages the atoms' charges, and gives any maximum of the density on a bond between two like atoms of a non-metal or metalloid to those atoms.", "Electrons between the atoms, as in an electride, count as an atom's unless the density has a maximum there.", "The values leave out spin–orbit coupling."], "structure": {"cell": {"a": 4.229, "b": 5.908, "c": 12.291}, "sites": [["Ge", "4i", 0, 0, 0.3326], ["As", "2a", 0, 0, 0], ["Te", "2d", 0.5, 0, 0.5], ["Te", "4j", 0.5, 0, 0.1661]], "relaxed_in": "r²SCAN+rVV10", "starting_structure": "a calculated one from the Alexandria database"}, "values": {"mean_charges_e": {"Ge": 0.35, "As": 0.01, "Te": -0.24}, "mean_basin_volumes_Å3": {"Ge": 20.1, "As": 22.2, "Te": 30.4}}, "ground_state": {"method": "r²SCAN+rVV10", "program": "our DFT code", "energy_above_hull_meV_per_atom": 109, "magnetic_order": "none"}, "run_times": {"this_property": ["Our DFT code, r²SCAN+rVV10 single point with Bader charges (6 atoms, 576 k-points): 24 s on 4 vCPUs (AMD EPYC)."]}}